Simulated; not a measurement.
{"formula": "CaRhZn2Ga", "space_group": "Imm2", "property": "orbital make-up of the electronic states", "method": {"name": "r²SCAN, with Löwdin's projections of the states", "program": "our DFT code", "known_error": "In our tests on 61 crystals, our DFT code and VASP agreed within 0.05 eV on a centre and 1 point on a share nine times in ten, but another choice of orbitals often changes a share by 10 to 60% of itself, and typically moves a centre by 0.1 eV, or by 0.3 for an early metal's d and 0.7 for a metal's p."}, "notes": ["Our DFT code projects the states on free atoms' orbitals, made orthogonal by Löwdin's method, and our own script averages over energy, so counts and shares are approximate.", "A shell's centre is the mean energy of the middle 80% of its filled states, over all its element's atoms, and its marks are the means around their 10% and 90% points. Its count includes its share of the bonds, so a formally empty shell has one too.", "In our tests against measurement (in arXiv:1505.05245 and arXiv:2007.11150), r²SCAN put the d states of Zn and Cd 1.6 to 3.2 eV too high.", "Energies are from the Fermi level, and states are counted down to −12 eV, or −17 for Zn 3d, Ga 4s and Ga 4p. A shell may have gaps between its marks, so its centre is a mean and needn't be a level. Weight in a distant band can pull a mark far out, and the centre too.", "Densities of states are of both spins, and are converged to about 5%, except beside narrow peaks and in dips. Those at the Fermi level are averaged over about 0.1 eV, so beside a steep edge they take in its tail.", "The rest of the states lies in shells that aren't named, such as most elements' outer s, or in no orbital, as between the atoms. Most metals' empty p shells aren't projected on, so their neighbours' counts and shares take in part of that weight.", "The empty d shell of Ca is projected on for the shares, and not for the counts.", "The d shell of Ca is wide enough to take in part of the neighbours' states, so its weight at the Fermi level can be too high."], "values": {"filled_shells": {"Rh 4d": {"electrons_per_atom": 8.7, "centre_eV": -2.27, "lower_mark_eV": -4.0, "upper_mark_eV": -0.9}, "Zn 3d": {"electrons_per_atom": 10.0, "centre_eV": -7.53, "lower_mark_eV": -7.9, "upper_mark_eV": -7.1}, "Ga 4s": {"electrons_per_atom": 1.5, "centre_eV": -6.69, "lower_mark_eV": -8.7, "upper_mark_eV": -2.2}, "Ga 4p": {"electrons_per_atom": 3.0, "centre_eV": -2.65, "lower_mark_eV": -6.0, "upper_mark_eV": -0.4}}, "states_at_the_fermi_level_per_eV_per_atom": 0.49, "mean_states_per_eV_per_atom_in_ranges_from_the_fermi_level": {"−1.5 to 0 eV": 0.52, "−0.3 to 0 eV": 0.52, "0 to 0.3 eV": 0.48, "0 to 1.5 eV": 0.47}, "shares_at_the_fermi_level_percent": {"Rh 4d": 26, "Ga 4p": 24, "Ca 3d": 19, "Ga 4s": 2, "Zn 3d": 1, "the rest": 27}, "states_at_the_fermi_level_per_eV_per_atom_of_its_element": {"Ca 3d": 0.48, "Rh 4d": 0.64, "Zn 3d": 0.016, "Ga 4s": 0.044, "Ga 4p": 0.6}}, "structure": {"cell": {"a": 3.895, "b": 4.122, "c": 11.147}, "sites": [["Ca", "2a", 0, 0, 0], ["Rh", "2b", 0, 0.5, 0.2541], ["Zn", "2a", 0, 0, 0.3887], ["Zn", "2b", 0, 0.5, 0.7483], ["Ga", "2a", 0, 0, 0.617]], "relaxed_in": "r²SCAN", "starting_structure": "a calculated one from the Alexandria database"}, "ground_state": {"method": "r²SCAN", "program": "our DFT code", "energy_above_hull_meV_per_atom": 87, "magnetic_order": "none"}, "notes_on_the_results": {"notes": ["Within 1.5 eV of the Fermi level the density of states, per eV and atom and averaged over about 0.1 eV, is highest (0.85) at −1.40 eV. Within 1.5 eV of the Fermi level it is lowest (0.34) at −1.05 eV."]}, "run_times": {"this_property": ["Our DFT code, r²SCAN single point with density of states, 2 runs (5 atoms, 10×10×10 k-mesh, 18×18×18 k-mesh for the density of states): 32 s each on 16 vCPUs (AMD EPYC).", "Of these, the runs added for the analysis of the shells (methods run: r²SCAN) used 8.5 vCPU-minutes.", "Of these, the runs added for the analysis of the Fermi level (methods run: r²SCAN) used 8.5 vCPU-minutes.", "A calculation may also rest on runs that weren't added for it."]}}